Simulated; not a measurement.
{"material": "amorphous Zr₈₇Ti₁₃ oxide", "nominal_atomic_percent": {"O": 66.67, "Ti": 4.33, "Zr": 29.0}, "how_its_cells_were_made": "The learned potential PET-MAD-S 1.6 cooled 6 melts of about 100 atoms (starting temperature 3500 to 4000 K) at 78 to 240 K/ps, with its pressure corrected to DFT's, to 45% of their starting temperature, and then to 300 K in a few ps. VASP, in r²SCAN+rVV10 without spin, then relaxed each glass's atoms and volume at 0 K. Springs kept the hot anions from pairing. So fast a quench leaves more disorder than a real glass has, and the composition may really crystallise or unmix.", "cell": "Number 3 of 6. One cell's values scatter about the glass's.", "atoms_in_the_cell": {"O": 66, "Ti": 4, "Zr": 29}, "structure": {"method": "A learned potential's quench, last relaxed in r²SCAN+rVV10 by our DFT code.", "cubic_cell_side_angstrom": 10.48, "positions_angstrom": {"O": [[8.57, 6.99, 8.43], [3.84, 1.92, 6.07], [0.1, 2.92, 2.96], [4.27, 10.16, 4.46], [6.69, 4.88, 1.28], [2.85, 4.39, 2.71], [2.14, 6.96, 7.61], [7.03, 2.41, 9.66], [4.28, 9.08, 6.94], [4.21, 0.76, 8.56], [1.42, 0.38, 5.26], [4.57, 6.29, 7.51], [5.06, 4.03, 6.19], [4.85, 2.3, 0.98], [0.68, 4.9, 1.47], [7.36, 10.28, 4.75], [7.74, 7.35, 1.71], [1.94, 10.47, 9.83], [1.86, 6.21, 9.79], [1.52, 1.55, 7.6], [2.29, 8.31, 5.2], [1.54, 1.35, 1.4], [1.5, 9.75, 2.95], [5.26, 4.94, 3.87], [4.37, 3.3, 9.05], [6.24, 0.53, 7.01], [3.88, 10.06, 1.67], [10.07, 4.66, 7.87], [9.46, 2.12, 7.61], [1.96, 3.2, 10.08], [10.23, 7.29, 6.47], [9.56, 10.2, 6.65], [1.97, 8.23, 0.83], [1.72, 3.08, 4.87], [7.15, 2.88, 6.93], [9.93, 6.09, 3.16], [2.75, 5.48, 5.2], [10.0, 1.15, 10.22], [9.69, 6.68, 0.11], [4.38, 7.27, 1.84], [2.21, 4.16, 7.45], [10.29, 4.76, 5.32], [8.69, 2.62, 1.44], [8.4, 2.52, 4.82], [4.18, 8.72, 9.71], [1.52, 9.46, 7.48], [4.19, 5.15, 0.17], [1.99, 6.81, 3.03], [9.29, 4.16, 10.25], [6.13, 10.23, 0.19], [8.05, 10.09, 9.08], [5.76, 2.41, 4.11], [7.74, 5.17, 3.63], [9.58, 8.37, 4.18], [7.58, 5.53, 6.34], [4.61, 7.46, 4.57], [7.19, 7.61, 4.39], [6.0, 9.12, 2.7], [3.4, 1.84, 3.3], [6.66, 8.39, 7.06], [7.34, 0.8, 2.34], [9.11, 9.57, 1.18], [0.06, 8.79, 9.44], [6.46, 7.82, 9.62], [9.77, 0.46, 3.37], [6.62, 4.82, 9.04]], "Ti": [[5.05, 8.91, 0.93], [3.31, 6.91, 6.04], [5.66, 3.92, 0.16], [8.79, 1.92, 3.13]], "Zr": [[9.01, 6.43, 4.96], [0.38, 9.04, 5.55], [3.24, 1.71, 10.22], [8.32, 3.73, 8.56], [0.69, 3.28, 6.7], [1.46, 1.39, 3.51], [0.11, 0.33, 8.39], [5.79, 9.62, 8.55], [0.77, 9.88, 1.0], [5.8, 9.01, 5.32], [7.91, 0.97, 0.26], [3.06, 8.49, 3.23], [8.43, 8.21, 10.15], [6.8, 4.01, 5.05], [2.28, 8.44, 9.19], [0.29, 3.0, 0.77], [8.11, 9.24, 3.04], [5.17, 0.89, 2.92], [1.06, 4.89, 3.68], [6.07, 6.51, 3.01], [0.04, 6.49, 8.42], [2.57, 5.94, 1.29], [5.21, 2.39, 7.45], [3.01, 0.18, 6.53], [8.06, 1.05, 6.28], [3.82, 3.55, 4.51], [6.62, 6.53, 7.89], [8.88, 5.51, 1.51], [3.29, 5.15, 8.68]]}}, "density": {"method": "The volume that VASP's r²SCAN+rVV10 gave after the learned potential's quench.", "known_error": "It was 4% from the measured density (root mean square) in 45 oxide glasses and dense films.", "g_per_cm3": 5.62}, "thermal_conductivity": {"method": "Calculated by the harmonic theory of Allen and Feldman, in r²SCAN+rVV10 without spin, by our plane-wave PAW DFT code. That relaxed the cell's atoms again at its volume, to 0.003 eV/Å, and found its force constants by perturbation theory, at 500 eV and Γ. They were interpolated to 4×4×4 wavevectors, with the long-ranged forces of the Born charges. A mode's diffusivity sums its couplings to the others by the heat flux, and we gave that sum's delta function a Gaussian's standard deviation of 1.2 meV, which is four spacings of the lower half of the modes. The modes have Bose–Einstein statistics, and the structure is frozen at every temperature. Anharmonicity, the long free paths of sound waves, any electrons' heat and a film's interfaces are left out.", "known_error": "It usually reads low, and it failed its check on films. For about 55 bulk oxide glasses at room temperature, it gave a median 0.8 of the measured value, and 0.65 to 1.1 for eight in ten. About a quarter of those were measured as diffusivities, which we multiplied by our own heat capacities. For 19 oxide and nitride films the median was 0.8 too, but that range was 0.5 to 1.6, and it predicted the changes between one laboratory's films no better than assuming none. In–Zn and In–Ga–Zn oxides read 0.45 to 0.75, and no oxide of Hf or Zr could be checked. Other temperatures are nearly unchecked, and the cold values can be much lower still, as Si₃N₄'s was at 100 K.", "at_300_k_w_per_m_k": 1.16, "along_x_y_and_z_at_300_k_w_per_m_k": [1.21, 1.11, 1.16], "by_temperature_w_per_m_k": {"100 K": 0.529, "150 K": 0.776, "200 K": 0.951, "250 K": 1.07, "300 K": 1.16, "400 K": 1.26, "500 K": 1.32, "600 K": 1.36}}, "dielectric_response": {"method": "Perturbation theory in r²SCAN+rVV10 by our DFT code, on a shifted 2×2×2 mesh, with the ions' part from the harmonic modes at Γ. One soft mode can dominate that part in a cell.", "known_error": "These weren't themselves checked against measurements. In 356 oxide cells both constants were a median 2% above those of a method in VASP, whose static constant erred by about 25% against measured oxides. That one was 1.6 to 1.8 times too high for five of nine films with much La or Zr, and only 0.4 to 0.6 of the four highest measured constants, those of Nb₂O₅, SrTa₂O₆, LaLuO₃ and a bismuth borate.", "electronic_dielectric_constant": 5.09, "static_dielectric_constant": 27.2, "mean_born_charges_e": {"O": -2.61, "Ti": 4.9, "Zr": 5.26}}, "notes_on_the_results": {"remarks": ["1 of the 6 melts showed Bragg peaks at first, and ended amorphous only when cooled again, faster."]}, "run_times": ["r²SCAN+rVV10 relaxation, perturbation theory with a field and Allen–Feldman sums in our DFT code (99 atoms): 526 s on 16 vCPUs (AMD EPYC)."]}